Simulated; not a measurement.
{"formula": "TiCl3", "space_group": "C2/c", "property": "a calculation that gave no result", "of": {"calculation": "the dielectric response"}, "method": {"name": "the dielectric response, for the crystal as relaxed in r²SCAN+U+rVV10 (U = 1.4 eV on Ti)", "program": "dft"}, "notes": ["Perturbation theory here doesn't take r²SCAN+U+rVV10 with spin. So this calculation moves atoms for the vibrations and the Born charges, and takes the electronic permittivity from HSE06, or failing that from PBEsol. It also repeats the whole in PBEsol, for comparison.", "The remaining notes are on the crystal's structure and ground state.", "In our tests on five chlorides and bromides, the gap in r²SCAN with a U was up to 1.5 eV too narrow.", "r²SCAN+U+rVV10 can choose the wrong magnetic order, or give one to a crystal that really has none.", "A U can give moments to a compound with one d electron that really has none, as it does the metal SrVO₃, and VO₂, whose ions really pair."], "caution": "The crystal's structure or ground state is in some doubt; see the notes after the results.", "structure": {"cell": {"a": 6.11, "b": 10.896, "c": 11.623, "beta": 90.52}, "sites": [["Ti", "4e", 0, 0.0054, 0.25], ["Ti", "4e", 0, 0.3287, 0.25], ["Cl", "8f", 0.1484, 0.1672, 0.1302], ["Cl", "8f", 0.1815, 0.156, 0.6311], ["Cl", "8f", 0.1811, 0.5099, 0.6313]], "relaxed_in": "r²SCAN+U+rVV10 (U = 1.4 eV on Ti)", "starting_structure": "a measured one from the Crystallography Open Database"}, "ground_state": {"method": "r²SCAN+U+rVV10", "program": "dft", "energy_above_hull_meV_per_atom": 0, "magnetic_order": "antiferromagnetic"}, "notes_on_the_results": {"notes": ["It was stopped before it finished.", "The remaining notes are on the crystal's structure and ground state.", "In its magnetic order, a distortion shifts atoms by up to 0.01 Å, which is averaged out in the structure that is given."]}, "run_times": {"this_calculation": ["r²SCAN+U+rVV10 finite-difference Γ-point phonons with their ground state, unfinished (64 atoms, 12 k-points, spin-polarised): 15 h on 16 vCPUs (AMD EPYC)."]}}